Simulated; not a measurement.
{"formula": "CaZnIn2", "space_group": "Cmcm", "property": "optical response and colour of a metal", "method": {"name": "r²SCAN", "program": "dft", "known_error": "In our tests on 21 metals, its reflectance near 633 nm missed the measured one by 4 percentage points in the median, but by 19 to 28 in copper, TiN and AuAl₂, and in an earlier test by 38 in VN."}, "notes": ["The spectrum is that of independent particles, without local fields or spin–orbit coupling. The free electrons' damping isn't calculated, but taken as 0.1 eV. The transitions between bands are smeared by 0.1 eV, and their lifetimes, which would smooth peaks and dips, are left out.", "A reflectance is a flat surface's at normal incidence, and the colour is that of its mirror reflection in daylight. They and ε are means over polarisations. The film is free-standing and has that mean ε, and the sunlight is AM1.5G. The sphere is far smaller than the wavelength, and a value for a range is a mean over photon energy.", "The lowest plasmon is taken as the first energy at which ε₁ rises through zero with an ε₂ under 2, or under 5 if that zero is sharp. The strongest peak of energy loss can lie far higher. Over 8 eV ε₁ often grazes zero, so the plasmon can be many eV wide, and another zero could have counted. Its energy hasn't been tested against measurement."], "values": {"unscreened_plasma_energy_of_free_electrons_eV": 4.58, "least_unscreened_plasma_energy_over_polarisations_eV": 4.46, "polarisation_of_plasmon_and_onset": "none, as they are those of the mean ε", "lowest_plasmon_eV": 11.43, "interband_onset_eV": null, "reflectance_percent": {"450 nm": 67, "550 nm": 66, "633 nm": 65, "650 nm": 64}, "permittivity_at_633_nm": {"ε1": -4.5, "ε2": 34}, "interband_ε2": {"0.5 eV": 29, "0.75 eV": 35, "1 eV": 39, "1.25 eV": 32, "1.5 eV": 32, "2 eV": 33, "3 eV": 16, "5 eV": 3.7}, "plasmonic_quality_−ε1/ε2_at_633_nm": 0.13, "colour_CIELAB": {"L*": 85, "a*": 1, "b*": -1, "C*": 1}, "sunlight_absorbed_by_an_opaque_piece_percent": 36, "daylight_through_a_10_nm_film_percent": 14, "width_of_hyperbolic_range_eV": 0.0, "absorption_of_a_small_sphere_in_water_um2_per_um3": {"400 to 700 nm": 10, "700 to 1350 nm": 4.0}, "mean_interband_ε2_from_800_to_2500_nm": 34}, "structure": {"cell": {"a": 4.526, "b": 11.237, "c": 7.427}, "sites": [["Ca", "4c", 0, 0.0725, 0.25], ["Zn", "4c", 0, 0.7898, 0.25], ["In", "8f", 0, 0.3651, 0.0489]], "relaxed_in": "r²SCAN", "starting_structure": "a calculated one from the Alexandria database"}, "ground_state": {"method": "r²SCAN", "program": "dft", "energy_above_hull_meV_per_atom": 75, "magnetic_order": "none"}, "notes_on_the_results": {"notes": ["The free electrons' plasma energy is 4.58 eV (4.5 along a, 4.8 along b and 4.5 along c). The mean ε₁ first rises through zero at 0.79 eV, but with an ε₂ of 41 that is too damped to count as a plasmon. The lowest zero that is sharp, or has little loss, is the plasmon at 11.43 eV.", "Up to 8 eV, the mean ε₂ of the transitions between bands has a local peak of 40 at 0.9 eV. It is already over 1 at 0.3 eV, the lowest energy that is looked at, so no onset is given. A clear window, in which it stays under 1 just above the plasmon, is looked for only where the plasmon lies under 5 eV.", "At 633 nm, by axis, ε is 8.7 + 30i along a, −13 + 28i along b and −9.6 + 44i along c. Depending on the polarisation, it reflects 56% along a, 68% along b and 69% along c, a contrast of 13 points.", "The absorption of a small sphere of it in water has no strong, clear peak between 0.5 and 5 eV, but rises to 128 μm² per μm³ by 5 eV. The sphere's plasmon needs ε₁ near −3.5 and a small ε₂.", "From 0.72 eV to 2.21 eV, ε₁ is negative for one polarisation and positive for another. But to count as hyperbolic it has to be larger in size than ε₂ in both, and no such range is 0.05 eV wide. Within that stretch it comes nearest at 1.81 eV, where ε is 9.0 + 30i along a, −9.1 + 30i along b and −1.0 + 45i along c."]}, "run_times": {"this_property": ["r²SCAN single point with independent-particle optics (8 atoms, 320 k-points, 80-point k-mesh for the optics, 114 bands, k·p interpolation between the k-points): 73 s on 4 vCPUs (AMD EPYC)."]}}